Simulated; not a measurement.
{"film": "amorphous Ga–Zn oxide (Ga:Zn = 1:1)", "defect": "one added O", "series": "Added O atoms in amorphous Ga–Zn oxide (Ga:Zn = 1:1), from site to site", "method": "Plane-wave PAW DFT in our DFT code, at the one k-point (¼, ¼, ¼) and at the film's own fixed lattice. r²SCAN found the structures, with the middle of a smooth cutoff at 330 eV in the searches and then at 540 eV. HSE06, DD-PBE0 and HISS are single points at those structures, at 510 eV. DD-PBE0 has 1/ε∞ = 0.306 of exact exchange, by the film's calculated ε∞, and HISS is a double range-separated hybrid. An even number of electrons was relaxed without spin, and then tested for a lower magnetic state in r²SCAN, but in the hybrids only at a peroxide's saddles with a narrow gap. \"HSE06, relaxed\" is no single point, but has each structure converged again in HSE06. At each charge DFT relaxed starting structures about the site. Where a first round of those gave a form of the wanted sort, with an even number of electrons, a learned potential proposed more. The lowest form of that sort was taken, which needn't be the lowest in the cell. Where hops were searched, it then settled, step by step, into any lower minimum that it reaches with its charge kept, either over less than 0.2 eV or, if that minimum is no hop away, by a way no higher than its lowest hop. The film wasn't annealed about it. At −2 the added O is an oxide ion like the rest, and is taken to be the one that is left over when all O are matched to the perfect film's sites by the least movement. At 0 two O are bonded, as a peroxide. The first starts lay within about 3.5 Å of the chosen O, and were followed wherever they relaxed to. The charge −1, which has one hole within 4.2 Å of the added O, was searched from their forms. A single hole counts as trapped if two atoms have at least 0.45 of its spin in r²SCAN, by Hirshfeld's moments. r²SCAN tends to spread a hole, and to distort the film too little about it. It may find none where a hybrid would, and the hybrids' single points may bind one too weakly. That, or a missed form, would make the correlation energy U too low. So a hole was also relaxed in HSE06 directly, with the metals pushed back from one O near the defect, and the spin set there. It began from r²SCAN's lowest minimum, or from the form with no hole, and r²SCAN's starts may include its result. In \"HSE06, relaxed\", levels and comparisons between sites take the lower of the two forms, unless that hole went over 4.2 Å away. Where it's over 0.1 eV the lower, those comparisons leave out the other methods' values that involve this charge, as a film's means always do. They leave out those values in every method where HSE06's hole didn't stay at the defect, and r²SCAN's lies over 0.2 eV above one that spread or went elsewhere. A formation energy has the Fermi level at the same method's conduction edge, counts O from ½O₂ at rest, and has Kumagai and Oba's correction for a charge's images. A level (q/q′) is the Fermi level at which those charges' lowest forms tie. Unless they say otherwise, levels are counted from the same method's conduction edge in the perfect cell, with its atoms at rest, so a positive one is in the band. The valence edge is that cell's highest filled level, and a level under it means that the holes would rather be in the band. Two charges' forms may lie at different places, and what is calculated from both then includes the energy of that move. The edges are from a 2×2×2 mesh through Γ. Electrons that spread over more than a quarter of the atoms are the band's, and give no value. Atoms' charges and spins, lengths and harmonic wavenumbers are r²SCAN's, the last with all but the defect's own atoms held. A free energy adds the ideal gases, those atoms' modes and an O₂'s spin states, less the chosen O's three modes for each O of the film that those atoms include or replace, and no other change in the film's vibrations or edges. To see whether the glass itself had relaxed, each of r²SCAN's forms was undone and relaxed, which can miss a gain. A form one hop away wasn't, and may include one. It's the end of a hop that was recorded, and others may end lower. In, Ga and Zn count as bonded to O, F or N within 2.65, 2.35 and 2.5 Å, and to Cl within 0.35 more. Two anions are bonded within 2.1 Å, or 2.3 with Cl. A metal's count of O leaves out an added O₂. Its bond to O is broken or made if it passes that length by 0.15 Å on both sides. Coordinates are in Å from the middle of the defect's anions, or from the O that has most of a lone hole, as are a form's distances to the chosen site and to other forms. The film's change leaves out any atom that is added or taken out, with its bonds.", "film's_making": "The film is modelled by 8 cubic, periodic and stoichiometric cells of 162 atoms, with no surface and no hydrogen of their own. A learned potential cooled each from a melt, at 10 K/ps from 1,900 to 700 K, at no pressure. r²SCAN relaxed the cells to zero pressure, though a cube keeps a shear stress of about 1 GPa, and aged them: it put a vacancy (neutral, and +2) or a proton at each O, or a hydride beside each metal atom, relaxed, undid that and relaxed again, and kept any form that was over 0.04 eV lower with no O–O or metal–metal bond. A wider search can still find lower ones. A sputtered or ALD film isn't made so, and its structure may differ.", "known_errors": "At 30 sites of ten such defects in three compositions, r²SCAN's search was repeated with up to twice the starts and other random shakes. Of their 55 forms, 51 kept their energy within 0.05 eV. The other four differed by 0.3 to 0.5 eV (20 to 35% of r²SCAN's mean gap), two each way, so a search can miss a lower form. In cells four times as large, relaxed again in r²SCAN at the lower cutoff and with no new search, 55 formation energies moved by 0.13 eV, and 39 levels by 0.12 (root mean squares; both about 9% of that gap). Those of charged added O, of two holes and of two trapped electrons moved by up to 0.5. At the same structures, 16 r²SCAN levels differed in VASP by 0.04 eV, and 47 formation energies by 0.08 (root mean squares; 3 and 6% of that gap). From each method's conduction edge, 27 two-electron levels of added O, and of N, F or Cl in an O's place, lay on average 0.60 eV higher in r²SCAN than in the RPA with G₀W₀'s edge, and 0.42 higher in HSE06 (20 and 14% of G₀W₀'s gap). DD-PBE0's and HISS's differed from the RPA's by 2 and 4% of it (root mean squares).", "lab_check": "No energy or level of this defect in an amorphous film was compared with a measurement, so those and their trends with composition are unchecked. We found no sound measured energy of a peroxide of In, Ga or Zn. In crystals, the enthalpies of making Li₂O₂, SrO₂ and BaO₂ from their metals' oxides and O₂ were compared with measured ones, at 298 K and with r²SCAN's harmonic modes. HSE06's were too high by 0.29 eV for each added O (a root mean square; 49% of their size), which misses our bar of 0.2 eV, DD-PBE0's by 49%, HISS's by 41% and r²SCAN's by 27%. HSE06's changes between metals were off by 17% of the measured changes, within our bar of 50%. HSE06's gap of amorphous InGaZnO₄ is 21% under measured ones, and DD-PBE0's and HISS's are 8 to 9% over.", "cell": {"atoms": "Ga36 Zn36 O90", "side_Å": 12.65, "film's_density_g/cm³": 5.17}, "site": "cell 8, site 152, an O that was chosen at random, apart from its cell's others", "cell's_gap_eV": {"r²SCAN": 1.34, "HSE06": 2.56, "DD-PBE0": 3.82, "HISS": 3.46, "HSE06, relaxed": 2.6}, "calculated_static_permittivity_in_the_correction": 10.8, "charges": [{"charge": "0", "starting_structures": "57", "it_is": "a peroxide ion", "bonds": ["O–O at 1.483 Å"], "its_anions": [{"atom": "O", "its_metals_(and_how_many_O_each_has)": "Ga at 1.94 Å (4 O), Zn at 2.05 Å (4 O), Zn at 2.06 Å (4 O)", "Bader_charge_e": -0.77}, {"atom": "O", "its_metals_(and_how_many_O_each_has)": "Zn at 1.95 Å (4 O), Zn at 2.33 Å (5 O), Zn at 2.41 Å (5 O)", "Bader_charge_e": -0.65}], "from_the_chosen_site_Å": 3.51, "film's_change": {"furthest_move": "Zn by 0.83 Å", "move_over_0.5_Å": "1 Zn", "bonds_broken": "2 Zn–O", "bonds_made": "1 Zn–O"}, "atoms_within_3.5_Å_xyz": "O 0.46 -0.24 0.53; O -0.46 0.24 -0.53; Ga -0.51 -0.09 2.20; Zn 1.72 1.38 0.69; Zn -0.73 -1.11 -1.91; Zn 1.97 -1.51 -0.04; Zn -2.23 1.56 0.21; O -1.19 1.60 1.96; O 1.47 2.26 -0.96; Zn -0.05 2.01 -2.11; O -1.94 -1.22 2.04; O 1.16 -2.33 -1.65; O -2.21 -1.95 -0.96; O -1.98 1.88 -1.63; O 3.16 0.07 0.34; Ga -1.96 -2.53 0.76; O 0.85 -0.26 3.30", "its_own_atoms'_wavenumbers_cm⁻¹": [865, 546, 444, 355, 282, 260], "formation_energy_eV": {"r²SCAN": 0.89, "HSE06": 1.08, "DD-PBE0": 1.06, "HISS": 1.0, "HSE06, relaxed": 1.07}, "to_add_for_a_free_energy_eV": {"against": "0.2 bar of O₂"}}, {"charge": "−1", "starting_structures": "9, of which 7 trapped their charge on other atoms", "its_anions": [{"atom": "O", "its_metals_(and_how_many_O_each_has)": "Zn at 1.94 Å (4 O), Ga at 1.94 Å (5 O), Zn at 1.99 Å (5 O)", "Bader_charge_e": -0.93, "spin": 0.59}], "atoms_with_at_least_0.1_of_the_hole's_spin": [{"atom": "O", "its_metals_(and_how_many_O_each_has)": "Zn at 1.94 Å (4 O), Ga at 1.94 Å (5 O), Zn at 1.99 Å (5 O)", "Bader_charge_e": -0.93, "spin": 0.59, "is_the_defect's_own_atom": true}, {"atom": "O", "its_metals_(and_how_many_O_each_has)": "Ga at 1.86 Å (4 O), Ga at 1.91 Å (5 O), Zn at 2.08 Å (4 O), Zn at 2.25 Å (5 O)", "Bader_charge_e": -1.26, "spin": 0.13, "from_the_first_Å": 2.29, "is_the_defect's_own_atom": false}, {"atom": "O", "its_metals_(and_how_many_O_each_has)": "Zn at 1.90 Å (4 O), Zn at 1.93 Å (4 O), Zn at 1.96 Å (4 O), Zn at 2.09 Å (5 O)", "Bader_charge_e": -1.22, "spin": 0.12, "from_the_first_Å": 2.6, "is_the_defect's_own_atom": false}], "from_the_chosen_site_Å": 4.67, "film's_change": {"furthest_move": "O by 1.37 Å", "move_over_0.5_Å": "3 O, 4 Zn and 1 Ga", "bonds_broken": "1 Ga–O and 4 Zn–O", "bonds_made": "4 Zn–O"}, "atoms_within_3.5_Å_xyz": "O 0.00 0.00 0.00; Zn -0.04 1.69 -0.96; Ga -0.01 -1.69 -0.96; Zn -0.55 -0.51 1.85; O -1.52 -1.70 0.21; O 1.84 1.69 -0.70; O 1.83 -1.87 -0.60; O 0.65 1.10 2.41; O -0.36 -1.11 -2.70; Zn -3.04 -0.29 0.18; O -2.23 0.59 2.04; O -1.67 2.00 -1.76; O -0.88 2.94 0.68; Zn 1.98 2.15 1.19; Zn -0.96 2.20 2.47", "formation_energy_eV": {"r²SCAN": -0.16, "HSE06": 0.02, "DD-PBE0": -0.54, "HISS": -0.53, "HSE06, relaxed": -0.02}, "of_which_the_images'_correction_in_r²SCAN_eV": 0.07, "the_hole_as_it_relaxed_in_HSE06_directly,_with_that_method's_lengths_and_spins": {"its_anions": [{"atom": "O", "its_metals_(and_how_many_O_each_has)": "Ga at 1.97 Å (5 O), Zn at 1.99 Å (4 O), Zn at 2.04 Å (5 O)", "spin": 0.75}], "atoms_with_at_least_0.1_of_the_hole's_spin": [{"atom": "O", "its_metals_(and_how_many_O_each_has)": "Ga at 1.97 Å (5 O), Zn at 1.99 Å (4 O), Zn at 2.04 Å (5 O)", "spin": 0.75, "is_the_defect's_own_atom": true}, {"atom": "O", "its_metals_(and_how_many_O_each_has)": "Ga at 1.86 Å (4 O), Ga at 1.91 Å (5 O), Zn at 2.07 Å (4 O), Zn at 2.25 Å (5 O)", "spin": 0.1, "from_the_first_Å": 2.27, "is_the_defect's_own_atom": false}], "from_the_chosen_site_Å": 4.67, "from_the_other_charges'_forms_Å": {"0": 3.3, "−2": 0.6}, "film's_change": {"furthest_move": "O by 1.36 Å", "move_over_0.5_Å": "3 O, 4 Zn and 1 Ga", "bonds_broken": "1 Ga–O and 4 Zn–O", "bonds_made": "4 Zn–O"}, "formation_energy_eV": {"HSE06, relaxed": -0.02}}}, {"charge": "−2", "starting_structures": "48", "it_is": "an oxide ion", "its_anions": [{"atom": "O", "its_metals_(and_how_many_O_each_has)": "Zn at 1.89 Å (4 O), Ga at 1.92 Å (5 O), Zn at 1.98 Å (5 O), Zn at 2.17 Å (5 O)", "Bader_charge_e": -1.29}], "from_the_chosen_site_Å": 4.41, "film's_change": {"furthest_move": "O by 1.41 Å", "move_over_0.5_Å": "4 O, 4 Zn and 1 Ga", "bonds_broken": "1 Ga–O and 4 Zn–O", "bonds_made": "4 Zn–O"}, "atoms_within_3.5_Å_xyz": "O 0.00 0.00 0.00; Zn 0.54 1.63 -0.78; Ga 0.45 -1.69 -0.78; Zn -0.01 -0.57 1.90; Zn -2.12 -0.45 0.13; O -0.94 -2.10 0.40; O -1.06 2.06 -1.66; O -1.61 0.59 2.28; O 0.22 -1.27 -2.61; O 1.29 1.01 2.43; O 2.29 -1.82 -0.40; O -0.30 2.91 0.81; O 2.45 1.70 -0.61; O -2.80 -0.46 -1.73; Zn -0.34 2.11 2.57", "its_own_atoms'_wavenumbers_cm⁻¹": [692, 464, 293], "formation_energy_eV": {"r²SCAN": -1.24, "HSE06": -1.53, "DD-PBE0": -2.65, "HISS": -2.54, "HSE06, relaxed": -1.57}, "of_which_the_images'_correction_in_r²SCAN_eV": 0.43, "to_add_for_a_free_energy_eV": {"against": "0.2 bar of O₂"}}], "between_the_charges'_forms_in_r²SCAN_Å": {"0 and −1": 3.3, "0 and −2": 2.9, "−1 and −2": 0.6}, "levels_from_the_conduction_edge_eV": {"(0/−2)": {"r²SCAN": -1.06, "HSE06": -1.31, "DD-PBE0": -1.85, "HISS": -1.77, "HSE06, relaxed": -1.32}, "(0/−1)": {"r²SCAN": -1.04, "HSE06": -1.06, "DD-PBE0": -1.6, "HISS": -1.53, "HSE06, relaxed": -1.09}, "(−1/−2)": {"r²SCAN": -1.08, "HSE06": -1.55, "DD-PBE0": -2.11, "HISS": -2.01, "HSE06, relaxed": -1.55}}, "those_levels_over_the_valence_edge_eV": {"(0/−2)": {"r²SCAN": 0.27, "HSE06": 1.25, "DD-PBE0": 1.96, "HISS": 1.69, "HSE06, relaxed": 1.28}, "(0/−1)": {"r²SCAN": 0.29, "HSE06": 1.5, "DD-PBE0": 2.22, "HISS": 1.93, "HSE06, relaxed": 1.51}, "(−1/−2)": {"r²SCAN": 0.25, "HSE06": 1.0, "DD-PBE0": 1.71, "HISS": 1.45, "HSE06, relaxed": 1.05}}, "correlation_energy_U,_the_second_electron's_level_less_the_first's_eV": {"r²SCAN": -0.04, "HSE06": -0.49, "DD-PBE0": -0.51, "HISS": -0.48, "HSE06, relaxed": -0.47}, "stablest_of_these_charges_at_the_conduction_edge,_before_any_hop": {"r²SCAN": "−2", "HSE06": "−2", "DD-PBE0": "−2", "HISS": "−2", "HSE06, relaxed": "−2"}, "those_methods_agree_on_it": true, "note_on_the_runs": "A run of rough relaxations has up to four, with the time of all and the steps of the longest.", "run_times": ["rough r²SCAN relaxations of a search, in our DFT code, 44 runs (162 to 163 atoms): 56 to 1,615 s each on 4 vCPUs (AMD EPYC, Intel Xeon).", "relaxations with a learned potential, and not DFT, 2 runs (163 atoms): 3 to 6 s each on one shared H100.", "r²SCAN relaxation and single point, in our DFT code, 6 runs (162 to 163 atoms): 191 to 496 s each on 8 vCPUs (AMD EPYC, Intel Xeon).", "single points in HSE06, DD-PBE0, HISS, with the search for lower states, in our DFT code, 4 runs (162 to 163 atoms): 40 to 129 s each on one H100.", "HSE06 relaxation and single point, in our DFT code, 5 runs (162 to 163 atoms): 21 to 52 s each on one H100.", "r²SCAN force constants by finite differences, in our DFT code, 3 runs (162 to 163 atoms): 182 to 1,253 s each on 8 vCPUs (AMD EPYC, Intel Xeon).", "the molecule O₂ in each method, in our DFT code (2 atoms): 79 s on one H200.", "single points in r²SCAN, HSE06, DD-PBE0, HISS, with the search for lower states, in our DFT code (162 atoms): 129 s on one H100.", "single points in HSE06, with the search for lower states, in our DFT code (162 atoms): 43 s on one H100."]}